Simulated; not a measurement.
{"material": "amorphous P₀.₇Mg₀.₃O₂.₀₅ on Si", "family": "amorphous insulators on silicon, germanium and other cubic channels", "design": {"channel": "Si", "host": "P", "guest": "Mg", "share": 0.3, "nitrogen": 0}, "what": "one cell of amorphous P₀.₇Mg₀.₃O₂.₀₅", "formula": "Mg11O76P26", "method": "Quenched from the melt with the learned potential PET-MAD, which also gave the vibrations, and relaxed with its cell in r²SCAN (our DFT code). The gap with vibrations is from one snapshot, so its difference from the gap at rest is noisy. A gap is at Γ. It passes over one filled level for every 20 anions, and up to as many empty ones that are spread over fewer than ten atoms. The optical permittivity is from r²SCAN in VASP.", "check_against_measurements": {"summary": "This method failed its check, against internal photoemission from one group on 12 channels and photoemission from seven groups on silicon. Between channels, a change in the insulator's conduction edge over the channel's valence edge was 0.68 eV off (root mean square), where 0.5 was allowed and predicting no change gives 0.70. A change of insulator was 0.69 eV off for electrons, against 0.64, and 0.87 for holes, against 0.92. Without silica, both were about twice as far off as predicting no change. Against internal photoemission, the conduction edges of insulators other than silica lay 0.5 eV too low on silicon, on average, and 0.5 eV too high on germanium. Barriers for holes were 0.7 eV too high on average, and Al₂O₃'s and HfO₂'s on silicon 0.9 to 2.3 eV too high. Nine of the alloy channels weren't compared, SiGe among them. The channel's gap, which the barrier for electrons subtracts, is unchecked, as are the density, the permittivity and the bonds.", "properties": {}}, "caveats": ["By our own rule, a cell is partly crystallised if its cations' strongest Bragg peak is over half a perfect crystal's. Glassy ones have 0.15 to 0.4 of it, and some lie between.", "The hybrid's gaps of these glasses can miss those of real films by about 2 eV either way. Silica's is 9.9 eV against a measured 8.9 (Afanas'ev and Stesmans, 2000)."], "quench_ps": 14.1, "partly_crystallised": false, "density_g_cm3": 2.087, "optical_permittivity_zz": 2.059, "gap_ev": {"r2scan": 5.168, "hse06": 6.277, "dielectric_dependent_pbe0": 9.503, "dielectric_dependent_pbe0_with_vibrations": 9.373}, "cations": {"Mg": {"anions_around": 4.455, "median_bond_angstrom": 1.975}, "P": {"anions_around": 4.0, "median_bond_angstrom": 1.553}}, "largest_force_left_ev_angstrom": 0.04, "structure_from_learned_potential": {"lattice_angstrom": [[12.22, 0.0, 0.0], [0.0, 12.22, 0.0], [0.0, 0.0, 12.22]], "sites_fractional": [["O", 0.8568, 0.6185, 0.4549], ["O", 0.2137, 0.2631, 0.3556], ["O", 0.9808, 0.257, 0.4853], ["P", 0.1323, 0.1498, 0.1091], ["P", 0.4556, 0.8895, 0.3689], ["O", 0.1503, 0.1372, 0.5037], ["O", 0.0203, 0.6537, 0.2842], ["P", 0.0177, 0.8676, 0.6974], ["P", 0.6773, 0.9793, 0.0427], ["O", 0.3897, 0.0238, 0.8765], ["Mg", 0.3217, 0.0334, 0.1845], ["O", 0.3293, 0.39, 0.2449], ["O", 0.3465, 0.2063, 0.5022], ["Mg", 0.5021, 0.227, 0.5318], ["P", 0.1489, 0.5337, 0.6456], ["Mg", 0.7605, 0.8202, 0.6523], ["P", 0.0376, 0.0976, 0.7685], ["O", 0.6333, 0.8998, 0.5903], ["P", 0.5582, 0.9603, 0.5176], ["O", 0.0422, 0.5063, 0.599], ["O", 0.4397, 0.8979, 0.5009], ["O", 0.1602, 0.6497, 0.7021], ["P", 0.746, 0.801, 0.9024], ["P", 0.2213, 0.5733, 0.4316], ["O", 0.5361, 0.3676, 0.2579], ["O", 0.1588, 0.0872, 0.7763], ["O", 0.8877, 0.4697, 0.0053], ["Mg", 0.3451, 0.6716, 0.2287], ["O", 0.7319, 0.8599, 0.0159], ["O", 0.7619, 0.8768, 0.8088], ["O", 0.4748, 0.7008, 0.7599], ["O", 0.7144, 0.4432, 0.3285], ["O", 0.8242, 0.8215, 0.4892], ["O", 0.3293, 0.598, 0.3822], ["O", 0.6658, 0.6892, 0.6728], ["P", 0.9061, 0.6755, 0.2274], ["P", 0.832, 0.443, 0.2769], ["O", 0.9737, 0.1513, 0.856], ["O", 0.054, 0.8452, 0.3515], ["O", 0.9219, 0.7116, 0.1138], ["O", 0.5556, 0.5231, 0.6867], ["O", 0.9191, 0.4153, 0.3535], ["P", 0.4443, 0.4338, 0.1938], ["O", 0.0132, 0.1661, 0.0881], ["O", 0.3597, 0.1874, 0.2235], ["O", 0.5479, 0.3957, 0.8461], ["O", 0.4573, 0.553, 0.2196], ["O", 0.5724, 0.9746, 0.9532], ["P", 0.792, 0.7162, 0.4253], ["P", 0.5998, 0.3966, 0.37], ["O", 0.9215, 0.7945, 0.6898], ["O", 0.3983, 0.952, 0.0709], ["O", 0.6343, 0.9811, 0.1527], ["O", 0.2581, 0.4854, 0.9271], ["O", 0.1642, 0.0676, 0.1959], ["O", 0.2943, 0.6231, 0.0759], ["O", 0.2439, 0.5492, 0.5611], ["Mg", 0.8834, 0.159, 0.9896], ["P", 0.2747, 0.2713, 0.2433], ["O", 0.009, 0.157, 0.6567], ["Mg", 0.9683, 0.8971, 0.471], ["O", 0.4328, 0.8236, 0.9165], ["O", 0.9842, 0.9777, 0.7558], ["P", 0.0199, 0.1505, 0.5268], ["O", 0.3767, 0.4685, 0.7593], ["O", 0.4469, 0.4021, 0.0765], ["O", 0.4543, 0.772, 0.3273], ["O", 0.4846, 0.6222, 0.9491], ["O", 0.7931, 0.2872, 0.9939], ["O", 0.4845, 0.6706, 0.5627], ["O", 0.0962, 0.5674, 0.0312], ["P", 0.5007, 0.419, 0.7368], ["P", 0.1101, 0.7416, 0.3251], ["P", 0.5037, 0.7227, 0.8839], ["P", 0.1108, 0.6939, 0.8133], ["O", 0.6104, 0.2919, 0.4309], ["O", 0.813, 0.7015, 0.9162], ["Mg", 0.0338, 0.4045, 0.465], ["P", 0.2092, 0.5905, 0.9974], ["O", 0.1505, 0.487, 0.3847], ["Mg", 0.2735, 0.1354, 0.8726], ["O", 0.8265, 0.3687, 0.1758], ["Mg", 0.5227, 0.6445, 0.4095], ["O", 0.1792, 0.4513, 0.7405], ["O", 0.1841, 0.335, 0.5433], ["O", 0.8442, 0.5621, 0.2273], ["Mg", 0.933, 0.6154, 0.9828], ["O", 0.2069, 0.1367, 0.0112], ["O", 0.1784, 0.2731, 0.1607], ["P", 0.2765, 0.4186, 0.8206], ["O", 0.494, 0.3297, 0.6557], ["O", 0.2068, 0.6829, 0.8982], ["O", 0.7573, 0.0603, 0.9974], ["O", 0.6221, 0.7567, 0.8859], ["O", 0.6878, 0.458, 0.0519], ["O", 0.837, 0.7536, 0.2974], ["O", 0.1506, 0.6845, 0.4372], ["P", 0.4462, 0.9529, 0.9588], ["O", 0.1025, 0.8184, 0.7909], ["O", 0.6706, 0.7053, 0.4099], ["O", 0.5449, 0.0783, 0.5427], ["P", 0.796, 0.3984, 0.0438], ["P", 0.2311, 0.2393, 0.4851], ["Mg", 0.5518, 0.4763, 0.9823], ["O", 0.2035, 0.7446, 0.2475], ["O", 0.5769, 0.9397, 0.3857], ["O", 0.544, 0.4879, 0.427], ["O", 0.2816, 0.3003, 0.8387], ["O", 0.0114, 0.6341, 0.8417], ["O", 0.9621, 0.052, 0.4858], ["O", 0.0788, 0.8864, 0.5941], ["O", 0.3773, 0.961, 0.3113], ["P", 0.5512, 0.6521, 0.6615]]}, "structure_after_r2scan": {"lattice_angstrom": [[11.927, -0.104, -0.19], [-0.104, 12.21, -0.211], [-0.19, -0.211, 12.508]], "sites_fractional": [["O", 0.8441, 0.6071, 0.4633], ["O", 0.2087, 0.2546, 0.3534], ["O", 0.9633, 0.2536, 0.4799], ["P", 0.1404, 0.1499, 0.0889], ["P", 0.4503, 0.8796, 0.3681], ["O", 0.1353, 0.1325, 0.4923], ["O", 0.0097, 0.6401, 0.3023], ["P", 0.0135, 0.878, 0.7091], ["P", 0.6845, 0.0139, 0.0263], ["O", 0.3802, 0.0124, 0.868], ["Mg", 0.3318, 0.027, 0.1801], ["O", 0.3358, 0.3803, 0.2566], ["O", 0.3377, 0.1976, 0.5037], ["Mg", 0.4966, 0.2229, 0.5352], ["P", 0.1447, 0.5349, 0.6449], ["Mg", 0.7537, 0.8223, 0.6593], ["P", 0.0386, 0.1135, 0.7537], ["O", 0.6221, 0.8931, 0.5937], ["P", 0.5491, 0.9548, 0.5213], ["O", 0.0372, 0.5043, 0.5922], ["O", 0.4277, 0.8909, 0.4952], ["O", 0.1541, 0.6531, 0.7006], ["P", 0.7486, 0.8159, 0.9128], ["P", 0.2283, 0.567, 0.4412], ["O", 0.5475, 0.3643, 0.2506], ["O", 0.1633, 0.1117, 0.7513], ["O", 0.8856, 0.4949, 0.0216], ["Mg", 0.3449, 0.6651, 0.2303], ["O", 0.7233, 0.887, 0.0167], ["O", 0.7265, 0.874, 0.8122], ["O", 0.5044, 0.7118, 0.7634], ["O", 0.734, 0.3985, 0.3416], ["O", 0.8231, 0.8118, 0.5053], ["O", 0.3399, 0.5917, 0.3983], ["O", 0.685, 0.6768, 0.6691], ["P", 0.8933, 0.666, 0.2449], ["P", 0.8346, 0.4298, 0.2708], ["O", 0.9804, 0.1814, 0.8339], ["O", 0.0577, 0.834, 0.3646], ["O", 0.9105, 0.7048, 0.137], ["O", 0.5718, 0.5202, 0.7189], ["O", 0.9412, 0.4085, 0.3264], ["P", 0.4456, 0.4272, 0.1986], ["O", 0.0185, 0.168, 0.0679], ["O", 0.3642, 0.178, 0.2363], ["O", 0.53, 0.3799, 0.8514], ["O", 0.4556, 0.5468, 0.2283], ["O", 0.5728, 0.0043, 0.9434], ["P", 0.7829, 0.7077, 0.4392], ["P", 0.6055, 0.3806, 0.3685], ["O", 0.9118, 0.8081, 0.7103], ["O", 0.4075, 0.9586, 0.0617], ["O", 0.65, 0.0404, 0.1346], ["O", 0.2607, 0.4946, 0.9228], ["O", 0.1718, 0.0581, 0.1613], ["O", 0.308, 0.6384, 0.0703], ["O", 0.2458, 0.546, 0.5689], ["Mg", 0.8926, 0.1825, 0.9656], ["P", 0.2774, 0.2621, 0.249], ["O", 0.9903, 0.1419, 0.6394], ["Mg", 0.9633, 0.8918, 0.4737], ["O", 0.4606, 0.826, 0.9191], ["O", 0.9931, 0.9901, 0.7712], ["P", 0.0021, 0.145, 0.5128], ["O", 0.3749, 0.4741, 0.7549], ["O", 0.4372, 0.3976, 0.0824], ["O", 0.4525, 0.7612, 0.3287], ["O", 0.4766, 0.6167, 0.935], ["O", 0.8005, 0.3101, 0.972], ["O", 0.4883, 0.642, 0.5774], ["O", 0.1041, 0.5857, 0.0282], ["P", 0.4986, 0.4163, 0.7428], ["P", 0.108, 0.7274, 0.337], ["P", 0.5208, 0.7181, 0.8884], ["P", 0.1113, 0.6994, 0.8121], ["O", 0.5931, 0.2764, 0.4249], ["O", 0.8517, 0.7537, 0.9313], ["Mg", 0.0314, 0.3986, 0.4597], ["P", 0.2185, 0.6039, 0.9916], ["O", 0.1571, 0.4795, 0.3891], ["Mg", 0.2793, 0.1415, 0.8593], ["O", 0.8148, 0.3684, 0.1628], ["Mg", 0.5123, 0.6306, 0.4214], ["O", 0.1728, 0.4564, 0.7397], ["O", 0.1758, 0.3298, 0.5376], ["O", 0.8223, 0.555, 0.2438], ["Mg", 0.9425, 0.6364, 0.9932], ["O", 0.2145, 0.1521, 0.9938], ["O", 0.1855, 0.2657, 0.1598], ["P", 0.2747, 0.4257, 0.8171], ["O", 0.4933, 0.3354, 0.6522], ["O", 0.2152, 0.6909, 0.8931], ["O", 0.7698, 0.0771, 0.9681], ["O", 0.6469, 0.7241, 0.9204], ["O", 0.6796, 0.4652, 0.043], ["O", 0.8284, 0.746, 0.3163], ["O", 0.1564, 0.6773, 0.4461], ["P", 0.4506, 0.9587, 0.9514], ["O", 0.1064, 0.8241, 0.792], ["O", 0.6582, 0.7039, 0.4227], ["O", 0.536, 0.0726, 0.5493], ["P", 0.7933, 0.4137, 0.0375], ["P", 0.2216, 0.2327, 0.4809], ["Mg", 0.5344, 0.4711, 0.9825], ["O", 0.1969, 0.7221, 0.2566], ["O", 0.5726, 0.9348, 0.393], ["O", 0.5625, 0.48, 0.4221], ["O", 0.2818, 0.3081, 0.8338], ["O", 0.012, 0.6388, 0.8434], ["O", 0.9443, 0.0461, 0.4644], ["O", 0.0651, 0.8954, 0.6043], ["O", 0.3737, 0.9463, 0.3032], ["P", 0.5665, 0.6406, 0.6709]]}, "run_times": ["r²SCAN and HSE06 on the channel's crystal in our DFT code (8 atoms): 26 s on 16 vCPUs (Intel Xeon).", "melt, quench and vibrations of the glass with PET-MAD, 6 runs (113 atoms): 2,626 to 3,773 s each on 4 vCPUs (AMD EPYC).", "r²SCAN relaxation of the glass in our DFT code, 6 runs (113 atoms): 287 to 612 s each on 16 vCPUs (AMD EPYC, Intel Xeon).", "levels of the glass in our DFT code, once with HSE06 and twice with dielectric-dependent PBE0, 6 runs (113 atoms): 266 to 525 s each on 16 vCPUs (AMD EPYC).", "melt and quench of the insulator on the channel with PET-MAD, 10 runs (226 atoms): 773 to 1,288 s each on 16 vCPUs (AMD EPYC, Intel Xeon).", "r²SCAN relaxation of the stack in our DFT code, 10 runs (226 atoms): 145 to 548 s each on 16 vCPUs (AMD EPYC, Intel Xeon)."]}